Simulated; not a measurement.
{"formula": "Nb4WIr5", "space_group": "P4/mmm", "property": "Bader charges", "method": {"name": "r²SCAN, with Bader's analysis of the density", "program": "our DFT code", "known_error": "In our tests on over 100 crystals, our DFT code's and VASP's mean charges of an element differed by 0.01 e in the median, and by about 0.3 e at most, in perchlorates, where our DFT code's match a calculation with all the electrons."}, "notes": ["Sites are numbered by element in the order of the structure's list, and are given only where an element's atoms differ by 0.05 e or more.", "A Bader charge is not an oxidation state: in a salt it's usually smaller, and in an alloy it also counts how the atoms share the space.", "Our own script averages the atoms' charges, and gives any maximum of the density on a bond between two like atoms of a non-metal or metalloid to those atoms.", "Electrons between the atoms, as in an electride, count as an atom's unless the density has a maximum there.", "The values leave out spin–orbit coupling."], "values": {"mean_charges_e": {"Nb": 1.2, "W": 0.97, "Ir": -1.16}, "charges_of_unlike_sites_e": {"Ir1": -1.2, "Ir2": -1.07, "Ir3": -1.22}, "mean_basin_volumes_Å3": {"Nb": 12.7, "W": 13.1, "Ir": 18.5}}, "structure": {"cell": {"a": 2.836, "c": 19.445}, "sites": [["Nb", "2g", 0, 0, 0.1998], ["Nb", "2g", 0, 0, 0.3998], ["W", "1a", 0, 0, 0], ["Ir", "1d", 0.5, 0.5, 0.5], ["Ir", "2h", 0.5, 0.5, 0.0957], ["Ir", "2h", 0.5, 0.5, 0.2997]], "relaxed_in": "r²SCAN", "starting_structure": "a calculated one from the Alexandria database"}, "ground_state": {"method": "r²SCAN", "program": "our DFT code", "energy_above_hull_meV_per_atom": 25, "magnetic_order": "none"}, "run_times": {"this_property": ["Our DFT code, r²SCAN single point with Bader charges (10 atoms, 576 k-points): 26 s on 4 vCPUs (AMD EPYC)."]}}